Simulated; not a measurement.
{"formula": "SrTb2O4", "space_group": "Pnma", "property": "band gap", "method": {"name": "HSE06, without phonons or spin–orbit coupling", "program": "our DFT code"}, "notes": ["Real 4f levels can lie within the gap, and absorb light below it.", "The remaining notes are on the crystal's structure and ground state.", "Tb is calculated as trivalent, with its 4f electrons held in the core, so their moment and levels are left out. Its PAW file is pslibrary's, regenerated with an added f projector that was set by agreement with VASP."], "structure": {"cell": {"a": 10.082, "b": 3.433, "c": 11.969}, "sites": [["Sr", "4c", 0.2486, 0.25, 0.1494], ["Tb", "4c", 0.0799, 0.25, 0.3885], ["Tb", "4c", 0.0756, 0.25, 0.8885], ["O", "4c", 0.0734, 0.25, 0.5784], ["O", "4c", 0.287, 0.25, 0.8229], ["O", "4c", 0.3722, 0.25, 0.5191], ["O", "4c", 0.4878, 0.25, 0.2837]], "relaxed_in": "r²SCAN", "starting_structure": "a measured one from the Crystallography Open Database"}, "values": {"band_gap_eV": 5.16, "gap_type": "direct", "valence_top_at": "Γ", "conduction_bottom_at": "Γ", "least_direct_gap_eV": 5.16}, "ground_state": {"method": "r²SCAN", "program": "our DFT code", "energy_above_hull_meV_per_atom": 0, "band_gap_eV": 4.17, "magnetic_order_without_4f_moments": "none"}, "notes_on_the_results": {"notes": ["The remaining notes are on the crystal's structure and ground state.", "Tb's filled 4f level can really lie above the anions' bands, and narrow the gap greatly. Tb₂O₃'s measured optical gap is 3.8 eV (quoted by Gillen et al., arXiv:1208.0503), while in our test HSE06 gave 5.1 with Tb's 4f shell frozen."], "on_the_method": {"known_error": "In our tests on crystals other than halides to which it gave 4 to 6 eV, HSE06 missed 14 measured band gaps by 0.4 eV on average, nearly always too narrow, and 28 edges of absorption by as much, either way."}}, "run_times": {"this_property": ["Our DFT code, HSE06 single point with band energies (28 atoms, 12 k-points, bands at 5 k-points): 3.4 min on 16 vCPUs (AMD EPYC)."]}}